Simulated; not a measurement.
{"formula": "CaGa2S4", "space_group": "Fddd", "property": "point defect", "of": {"defect": "La on Ca's site", "site": ["Ca", "8a", 0.125, 0.125, 0.125]}, "method": {"name": "HSE06 supercell at one k-point, with the atoms held where r²SCAN left them after a search in PBEsol, and corrected for its size", "program": "VASP 6.6.1, with our DFT code for the band gap and the permittivities, and pydefect 0.10.1 for the correction"}, "notes": ["This La has its usual valence at a charge of +1, so at −3 the last electrons may be trapped on the host's atoms beside it. Only the nearest neighbours are listed, so longer bonds may be left out.", "The remaining notes are on the crystal's structure and ground state.", "The gap in r²SCAN is typically 20 to 30% too narrow, by our tests."], "caution": "Some of these results are doubtful; see the notes after them.", "structure": {"origin_choice": 2, "cell": {"a": 12.15, "b": 20.129, "c": 20.23}, "sites": [["Ca", "8a", 0.125, 0.125, 0.125], ["Ca", "8b", 0.125, 0.125, 0.625], ["Ca", "16g", 0.125, 0.125, 0.3728], ["Ga", "32h", 0.0861, 0.3043, 0.2498], ["Ga", "32h", 0.1243, 0.2617, 0.7507], ["S", "32h", 0.0008, 0.3439, 0.4986], ["S", "32h", 0.0015, 0.2502, 0.6653], ["S", "32h", 0.0014, 0.0002, 0.9147], ["S", "32h", 0.0158, 0.0814, 0.7512]], "relaxed_in": "r²SCAN", "starting_structure": "a calculated one from the Materials Project"}, "values": {"host_band_gap_eV": 3.95, "stable_charges": null, "transition_levels": [{"charges": "+1/0", "above_valence_band_eV": null, "below_conduction_band_eV": null}, {"charges": "0/-1", "above_valence_band_eV": null, "below_conduction_band_eV": null}, {"charges": "-1/-3", "above_valence_band_eV": null, "below_conduction_band_eV": null}]}, "ground_state": {"method": "r²SCAN", "program": "our DFT code", "energy_above_hull_meV_per_atom": 0, "magnetic_order": "none"}, "notes_on_the_results": {"notes": ["Charges from +1 to −3 were calculated, in a supercell of 56 atoms whose images lie 11.8 Å apart. There, at one mean-value k-point, away from Γ, VASP relaxed 22 defect structures with PBEsol, and then, with r²SCAN, the best at each charge that the defect held. A relaxation stops, often at its first step in the second functional, once it is predicted to gain under 4 meV more in the first or 8 meV in the second, and that gain is counted. One that runs out of steps may have up to 50 meV left. The size correction (after Kumagai and Oba) uses a static permittivity of 8.9 to 11.3 by axis. Of three sites it is on the one that is lowest at a charge of +1, by 0.01 and 0.02 eV in PBEsol. Its other charges were started only there, and on another site its levels may differ.", "VASP then ran HSE06 on six of the defect's structures and on the perfect cell, with the atoms held. Those are the states that were stable in r²SCAN or might become so, with any other spin that lay lowest in PBEsol but that neither of the two could hold, and the hybrid hasn't tested any other charge. The valence-band top is the perfect cell's highest level, moved by r²SCAN's step from its k-point to the true top, and the gap of 4.0 eV is HSE06's by our DFT code.", "The study in r²SCAN has these doubts. At a charge of 0 the electron settles on La, whose empty 4f levels r²SCAN puts too low, so that charge's energy and levels aren't settled. At a charge of −3, but for the move of the conduction-band bottom to HSE06's, electrons are bound hardly more deeply than in the perfect crystal, if at all, and may lie on the host. So that charge isn't counted. Whether a charge more negative than 0 is stable isn't known, since that turns on an energy that this method can't give. The hybrid ran only on its structures, so a level beside a charge of 0 and −3 isn't settled here either.", "As the Fermi level rises through the gap, the defect's charge seems to go from +1 to 0, then −1, then −3. (+1/0) isn't settled, and came out 3.46 eV above the valence-band top and 0.49 eV below the conduction-band bottom. (0/−1) isn't settled, and came out 3.49 eV above the valence-band top and 0.46 eV below the conduction-band bottom. (−1/−3) isn't settled, and came out 3.84 eV above the valence-band top and 0.11 eV below the conduction-band bottom. It takes more than one electron at once (negative U), and there the charge −2 lies 0.27 eV higher.", "Counting from the valence-band top, the study from r²SCAN's energies, in the same gap, has (+1/0) at 3.31 eV; (0/−1) at 3.48 eV; (−1/−3) at 3.79 eV. That study's energy at a charge of 0 isn't plain r²SCAN's, whose self-interaction tends to spread a carrier. The trapped electron's energy is taken from its orbital, as calculated in the same structure without that carrier. Not all of that study's levels are settled.", "At a charge of +1, it has 8 S at 3.03 Å, where Ca had 8 S at 3.00 to 3.06 Å. At a charge of 0, with one unpaired electron and 52% of the atoms' spin on one La, it has 8 S at 3.03 to 3.06 Å, where Ca had 8 S at 3.00 to 3.06 Å. At a charge of −1, it has 8 S at 2.90 to 3.15 Å, where Ca had 8 S at 3.00 to 3.06 Å. At a charge of −3, it has 8 S at 2.90 to 3.20 Å, where Ca had 8 S at 3.00 to 3.06 Å.", "With self-interaction taken out, the study in r²SCAN traps an electron 0.64 eV from the conduction-band bottom, at a charge of 0. Methods can differ by half an eV or more on such a carrier, even on one structure.", "Where La has a partly filled d or f shell, its levels are less sure, since its structures and spins come from semilocal functionals, and a hybrid too can misplace such a shell. That near the conduction-band bottom, and at so high a charge, (−1/−3) may not lie in the gap at all, given the error of the correction for the cell's size.", "HSE06 often makes so wide a gap too narrow, by a few tenths of an eV or, in the widest, by over 2 eV, so levels may lie further from one edge or both than is given, and one just inside the true gap may be missed."], "on_the_method": {"known_error": "Twenty donors' levels were 0.13 eV from measured ones on average, but the eight deeper than 0.1 eV were 0.3 off and the worst 1.2."}}, "run_times": {"this_property": ["Our DFT code, r²SCAN single point (56 atoms, 2×2×2 k-mesh): 32 s on 4 vCPUs (AMD EPYC).", "Our DFT code, HSE06 single point with band energies (56 atoms, 4 k-points, bands at 4 k-points): 9.2 min on 32 vCPUs (AMD EPYC).", "Our DFT code, r²SCAN single point with band energies (56 atoms, 3×3×3 k-mesh, bands at 4 k-points): 23 s on 16 vCPUs (AMD EPYC).", "Our DFT code, r²SCAN DFPT Γ-point phonons, permittivity and Born charges with their ground state (56 atoms, 2×2×2 k-mesh, further k-points of its own for the field's response): 4.0 min on 16 vCPUs (AMD EPYC).", "pydefect, finite-size charge corrections, 35 runs: 2 to 3 s each on 4 vCPUs, summing to 81 s.", "Its runs, timed or not, include those on the perfect crystal, and the semilocal search for the defect's structures."]}}